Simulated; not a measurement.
{"formula": "La2NiPtP2", "space_group": "P-6m2", "property": "band gap", "method": {"name": "HSE06, without phonons or spin–orbit coupling, but for the values that name the coupling", "program": "dft", "known_error": "In our tests HSE06 closed several narrow gaps, of up to 0.3 eV, and an optical one of 0.75 eV. A zero can also be false where the real crystal has a lower symmetry."}, "values": {"band_gap_eV": 0.0, "band_gap_with_spin_orbit_eV": 0.0}, "structure": {"cell": {"a": 4.122, "c": 8.273}, "sites": [["La", "2g", 0, 0, 0.2424], ["Ni", "1c", "1/3", "2/3", 0], ["Pt", "1f", "2/3", "1/3", 0.5], ["P", "1d", "1/3", "2/3", 0.5], ["P", "1e", "2/3", "1/3", 0]], "relaxed_in": "r²SCAN", "starting_structure": "a calculated one from the Open Quantum Materials Database"}, "ground_state": {"method": "r²SCAN", "program": "dft", "energy_above_hull_meV_per_atom": 17, "band_gap_eV": 0.0, "band_gap_with_spin_orbit_eV": 0.0, "magnetic_order": "none"}, "notes_on_the_results": {"notes": ["When HSE06 is made self-consistent with spin–orbit coupling, there is still no gap."]}, "run_times": {"this_property": ["HSE06 single point with band energies (6 atoms, 196 k-points, bands at 3 k-points): 76 s on 16 vCPUs (AMD EPYC).", "r²SCAN+SOC single point with band energies (6 atoms, 256 k-points, with a search for the band edges over many further k-points): 13 s on 16 vCPUs (AMD EPYC).", "HSE06+SOC single point with band energies (6 atoms, 196 k-points, bands at 2 k-points): 6.4 min on 16 vCPUs (AMD EPYC).", "Together these used 2.1 vCPU-hours."]}}